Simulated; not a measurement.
{"formula": "YMnPaO6", "space_group": "P312", "property": "relaxed structure and formation energy", "method": {"name": "r²SCAN+U (U = 1.7 eV on Mn)", "program": "dft", "known_error": "On oxides and halides with a U in our tests, it missed measured formation enthalpies by 0.03 eV per atom and volumes by 1% on average."}, "notes": ["A learned potential took the relaxation's first steps, and DFT finished it. No distortion of lower symmetry was looked for, except any that an order of spins or orbitals brings, so the crystal may be unstable against one.", "The values with spin–orbit coupling rest on a further run, with no atom moved and the spins started along c. All the others leave it out. With Pa to Cm we haven't tested the coupling's effect on the formation energy against measurement, and it can differ much between functionals and between programs.", "The hull is built from a list of measured and predicted phases of these elements, in the same method. Most of those were relaxed by a learned potential and then loosely by DFT, which in a few left the potential's cell as it was.", "The energies of the metals with a U, and of O₂, F₂ and Cl₂, each have a shift that is fitted to measured formation enthalpies.", "Through its 6 O, Y shares edges with 3 Mn, and corners with 6 Pa. Through its 6 O, Mn shares edges with 3 Y, and corners with 6 Pa. Through its 6 O, Pa shares corners with 6 Y and 6 Mn.", "Our list of phases has no other structure of this formula, so none was compared.", "Few compounds of Pa have been made, so a missing competing phase is likelier than usual.", "Protactinium has no stable isotope, so this crystal is radioactive.", "Its gap is called direct or indirect in the zone of the magnetic cell, which is twice as large as the crystal's primitive cell and folds its bands.", "In our tests on oxides, the gap in r²SCAN with a U missed measured ones by 0.5 eV on average, and was about as often too wide as too narrow.", "r²SCAN+U can choose the wrong magnetic order, or give one to a crystal that really has none."], "values": {"formation_energy_eV_per_atom": -3.166, "energy_above_hull_meV_per_atom": 192, "band_gap_eV": 2.07, "gap_is_direct": false, "least_direct_gap_eV": 2.14, "density_g_per_cm3": 6.79, "volume_Å3_per_atom": 12.79, "magnetic_order": "antiferromagnetic", "kind_of_order_is_decided_in_this_method": true, "net_moment_μB_per_formula_unit": 0.0, "formation_energy_with_spin_orbit_eV_per_atom": -3.179, "band_gap_with_spin_orbit_eV": 2.04, "dimensions_of_bonding": 3, "is_polar": false, "nearest_neighbours_Å": {"Mn–O": 1.93, "Pa–O": 2.2, "Y–O": 2.22}, "neighbours": {"Y": "6 O at 2.22 Å [YO₆ octahedron, angles 78 to 98°]", "Mn": "6 O at 1.93 Å [MnO₆ octahedron, angles 86 to 93°]", "Pa": "6 O at 2.20 Å [PaO₆ octahedron, angles 83 to 98°]", "O": "1 Mn at 1.93 Å, 1 Pa at 2.20 Å and 1 Y at 2.22 Å"}, "shortest_distances_of_other_pairs_Å": {"Y–Mn": 3.05, "Y–Pa": 3.87, "Mn–Pa": 3.87}, "lowest_mixture_of_other_formulas": [{"formula": "YPaO4", "space_group": "I4_1/amd", "share_of_atoms": 0.667, "formation_energy_eV_per_atom": -4.118, "structure_is_from": "the Materials Project"}, {"formula": "MnO2", "space_group": "P4_2/mnm", "share_of_atoms": 0.333, "formation_energy_eV_per_atom": -1.836, "structure_is_from": "the Materials Project"}], "energy_above_that_mixture_meV_per_atom": 192}, "structure": {"cell": {"a": 5.286, "c": 4.756}, "sites": [["Y", "1a", 0, 0, 0], ["Mn", "1c", "1/3", "2/3", 0], ["Pa", "1f", "2/3", "1/3", 0.5], ["O", "6l", 0.0249, 0.3773, 0.232]], "relaxed_in": "r²SCAN+U (U = 1.7 eV on Mn)", "before_relaxation": {"source": "a calculated one from the Alexandria database", "space_group": "P312", "cell": {"a": 5.347, "c": 4.792}, "sites": [["Y", "1a", 0, 0, 0], ["Mn", "1c", "1/3", "2/3", 0], ["Pa", "1f", "2/3", "1/3", 0.5], ["O", "6l", 0.0218, 0.3748, 0.2339]]}}, "notes_on_the_results": {"notes": ["The formation energy is relative to hcp Y (ferromagnetic in r²SCAN, unlike the real metal; the moments lower that metal by about 40 meV per Y atom), Mn's fitted energy, tetragonal Pa and O₂'s fitted energy.", "Occupations of the d shells' natural orbitals, out of 1 for each spin, with U = 1.7 eV on Mn: Mn, majority 0.99 × 3, 0.49 × 2 and minority 0.32 × 2, 0.12 × 3."]}, "run_times": {"relaxation_and_ground_state": ["The learned potential PET-OMat, first guess at the structure, which DFT may not use (9 atoms): 7 s on 4 vCPUs (Intel Xeon).", "r²SCAN+U single point, 9 runs: from 10 s (9 atoms, 96 k-points, light settings) to 55 s (9 atoms, 392 k-points, spin-polarised) on 4 vCPUs (Intel Xeon), summing to 5.0 min.", "r²SCAN+U single point, 2 runs (spin-polarised): 14 s (36 atoms, 48 k-points, light settings) and 19 s (18 atoms, 196 k-points) on 16 vCPUs.", "r²SCAN+U relaxation (9 atoms, 96 k-points, spin-polarised, 5 steps): 2.5 min on 4 vCPUs (Intel Xeon).", "r²SCAN+U single point with band energies, 3 runs (18 atoms, 196 k-points, spin-polarised): from 10 s (bands at 21 k-points) to 36 s (bands at 52 k-points) on 16 vCPUs, summing to 81 s.", "r²SCAN+U single point with band energies (18 atoms, 32 k-points, bands at 10 k-points, spin-polarised): 67 s on 4 vCPUs (Intel Xeon).", "r²SCAN+U+SOC single point with band energies (18 atoms, 32 k-points, bands at 10 k-points): 58 s on 16 vCPUs (Intel Xeon).", "Together these used 81 vCPU-minutes."]}}